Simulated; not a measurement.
{"formula": "Zr4CoGe3", "space_group": "Pm", "property": "magnetic moments under pressure", "method": {"name": "r²SCAN, from cells of slightly less and more volume with the shape and atoms relaxed, at 0 K", "program": "dft", "known_error": "In our tests of r²SCAN on three strongly magnetic metals, the net moment's fall with pressure was within 12% of the measured one in two of them, but three times too small in YFe₂, and in 29 crystals whose d ln m/d ln V was 1 or more, another meta-GGA found no magnetic order in half, and typically differed by a factor of two in the rest."}, "notes": ["The remaining notes are on the crystal's structure and ground state.", "r²SCAN puts the magnetic metals Cr, Fe and Co too low in energy beside many of their compounds, so one that has been made can seem unstable, most of all where that element is among its competing phases.", "r²SCAN can give a metal moments that are too large, or that the real one lacks, and can choose the wrong order."], "structure": {"cell": {"a": 5.396, "b": 3.82, "c": 7.158, "beta": 90.2}, "sites": [["Zr", "1a", 0, 0, 0], ["Zr", "1a", 0.2568, 0, 0.513], ["Zr", "1b", 0.5045, 0.5, 0.8498], ["Zr", "1b", 0.7435, 0.5, 0.3752], ["Co", "1a", 0.7291, 0, 0.6412], ["Ge", "1a", 0.5265, 0, 0.1338], ["Ge", "1b", 0.0058, 0.5, 0.7225], ["Ge", "1b", 0.2218, 0.5, 0.2304]], "relaxed_in": "r²SCAN", "starting_structure": "a calculated one from the Open Quantum Materials Database"}, "values": {"log_moment_slope_with_log_volume": 1.86, "hydrostatic_bulk_modulus_GPa": 133}, "ground_state": {"method": "r²SCAN", "program": "dft", "energy_above_hull_meV_per_atom": 88, "magnetic_order": "antiferromagnetic"}, "notes_on_the_results": {"notes": ["With 2% less and more volume (steps of 0.02 in ln V), and the shape and atoms relaxed, in the same magnetic order, the pressure changes by +2.77 and −2.54 GPa, which is a bulk modulus of 133 GPa. Each 1% of volume changes a by 0.30%, b by 0.35% and c by 0.35%, and the angles too.", "The integral of the spin density's size, which is 0.27 μB per atom, changes by −3.87% when squeezed and by +3.59% when stretched, so d ln m/d ln V is 1.86."]}, "run_times": {"this_property": ["r²SCAN relaxation in a fixed cell, 7 runs (16 atoms, 300 k-points, spin-polarised): from 2.6 min (2 steps) to 7.8 min (4 steps) on 16 vCPUs (Intel Xeon), summing to 35 min."]}}